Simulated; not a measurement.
{"formula": "Y3Rh", "space_group": "Cmcm", "property": "orbital make-up of the electronic states", "method": {"name": "r²SCAN, with Löwdin's projections of the states", "program": "our DFT code", "known_error": "In our tests on 61 crystals, our DFT code and VASP agreed within 0.05 eV on a centre and 1 point on a share nine times in ten, but another choice of orbitals often changes a share by 10 to 60% of itself, and typically moves a centre by 0.1 eV, or by 0.3 for an early metal's d and 0.7 for a metal's p."}, "notes": ["Our DFT code projects the states on free atoms' orbitals, made orthogonal by Löwdin's method, and our own script averages over energy, so counts and shares are approximate.", "A shell's centre is the mean energy of the middle 80% of its filled states, over all its element's atoms, and its marks are the means around their 10% and 90% points. Its count includes its share of the bonds, so a formally empty shell has one too.", "Energies are from the Fermi level, and states are counted down to −12 eV, or −17 for Y 4d. A shell may have gaps between its marks, so its centre is a mean and needn't be a level. Weight in a distant band can pull a mark far out, and the centre too.", "Densities of states are of both spins, and are converged to about 5%, except beside narrow peaks and in dips. Those at the Fermi level are averaged over about 0.1 eV, so beside a steep edge they take in its tail.", "The rest of the states lies in shells that aren't named, such as most elements' outer s, or in no orbital, as between the atoms. Most metals' empty p shells aren't projected on, so their neighbours' counts and shares take in part of that weight.", "The d shell of Y is wide enough to take in part of the neighbours' states, so its weight in the filled states and at the Fermi level can be too high."], "caution": "The crystal's structure or ground state is in some doubt; see the notes after the results.", "values": {"filled_shells": {"Y 4d": {"electrons_per_atom": 2.0, "centre_eV": -1.57, "lower_mark_eV": -3.1, "upper_mark_eV": -0.2}, "Rh 4d": {"electrons_per_atom": 8.4, "centre_eV": -2.66, "lower_mark_eV": -3.2, "upper_mark_eV": -1.8}}, "states_at_the_fermi_level_per_eV_per_atom": 1.0, "mean_states_per_eV_per_atom_in_ranges_from_the_fermi_level": {"−1.5 to 0 eV": 0.73, "−0.3 to 0 eV": 1.0, "0 to 0.3 eV": 1.13, "0 to 1.5 eV": 1.17}, "shares_at_the_fermi_level_percent": {"Y 4d": 77, "Rh 4d": 7, "the rest": 16}, "states_at_the_fermi_level_per_eV_per_atom_of_its_element": {"Y 4d": 1.02, "Rh 4d": 0.26}}, "structure": {"cell": {"a": 3.78, "b": 12.24, "c": 9.455}, "sites": [["Y", "4c", 0, 0.0789, 0.25], ["Y", "8f", 0, 0.3596, 0.0686], ["Rh", "4c", 0, 0.7528, 0.25]], "relaxed_in": "r²SCAN", "starting_structure": "a calculated one from the Open Quantum Materials Database"}, "ground_state": {"method": "r²SCAN", "program": "our DFT code", "energy_above_hull_meV_per_atom": 37, "magnetic_order": "ferromagnetic", "kind_of_order_is_decided_in_this_method": false}, "notes_on_the_results": {"notes": ["Within 1.5 eV of the Fermi level the density of states, per eV and atom and averaged over about 0.1 eV, is highest (1.47) at +0.85 eV. Within 1.5 eV of the Fermi level it is lowest (0.54) at −1.20 eV.", "The remaining notes are on the crystal's structure and ground state.", "The crystal lies 37 meV per atom above another structure of this formula, one from the Materials Project in space group Pnma.", "The magnetic order is undecided, since a rougher run with opposed spins, which are slight within the atomic spheres, ended near or below parallel spins and wasn't followed up. DFT often gives a metal weak moments that the real one lacks, so this one's may not be real."]}, "run_times": {"this_property": ["Our DFT code, r²SCAN single point with density of states, 2 runs (8 atoms, 400 k-points, 2,268-point k-mesh for the density of states, spin-polarised): 73 s to 2.3 min each on 16 vCPUs."]}}